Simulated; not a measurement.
{"formula": "CoRu3Al4", "space_group": "I4/mmm", "property": "magnetic ground state among collinear orders", "method": {"name": "r²SCAN", "program": "dft", "known_error": "On metals of V to Ni other than oxides and halides in our tests, it told rightly whether a magnet has a net moment or is an antiferromagnet in 82 of 96, made strong magnets' net moments 14% too large on average, and gave moments to 13 of 22 that have no magnetic order. Its competing phases and elements may have used any of our builds. Put on one zero, their energies agreed within 0.13 meV per atom in nine of ten, but about one magnetic run in fifty ended in another state."}, "notes": ["The moments are spins alone, and a site's is that within a sphere whose radius is about 0.4 of its atom's shortest bond.", "r²SCAN puts the magnetic metals Cr, Fe and Co too low in energy beside many of their compounds, so one that has been made can seem unstable, most of all where that element is among its competing phases.", "Plain r²SCAN's moments in the antiferromagnetic metals that we tested were about right where the measured ones are large, but 1 to 2 μB too high where those are about 2 μB or less. Plain r²SCAN also gives moments, small or large, to many metals that have no magnetic order."], "caution": "Some of these results are doubtful; see the notes after them.", "values": {"magnetic_order": "antiferromagnetic", "kind_of_order_is_decided_in_this_method": true, "net_moment_μB_per_formula_unit": 0.0, "site_moments_μB": {"Co": [0.73, -0.73]}, "list_of_orders": [{"order": "the ground state's order (spins opposed in half of the Co–Co pairs at 4.17 Å)", "energy_meV_per_magnetic_atom": -10.1}, {"order": "no moments", "energy_meV_per_magnetic_atom": 0}]}, "structure": {"cell": {"a": 4.169, "c": 11.846}, "sites": [["Co", "2a", 0, 0, 0], ["Ru", "2b", 0, 0, 0.5], ["Ru", "4e", 0, 0, 0.2493], ["Al", "8g", 0, 0.5, 0.1232]], "relaxed_in": "r²SCAN", "starting_structure": "a calculated one from the Alexandria database"}, "ground_state": {"method": "r²SCAN", "program": "dft", "energy_above_hull_meV_per_atom": 7}, "notes_on_the_results": {"notes": ["By their coarse meshes of k-points, the list's energies can be several meV off.", "Spins are opposed in half of the Co–Co pairs at 4.17 Å and in all at 5.90 Å. The spins form alternating (101) layers, 3.9 Å apart. Only some starts reach its moments, and DFT often gives such a metal moments that the real one lacks, so this one's may not be real.", "This is the lowest state found from seven collinear starts. The list's distances and energies, per Co, are from rougher runs with fewer k-points, on the structure relaxed from parallel spins. With the two compared states relaxed and with the full k-points, this state lies 10.9 meV per Co below the state without moments."]}}